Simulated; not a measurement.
{"material": "amorphous SrTiO₃", "defect": "interstitial N", "method": "These results are calculated by density functional theory, in the hybrid HSE06 unless a key names another functional. The film is modelled by 6 periodic cells, with no surface, which were chosen from 8 for a low energy and a wide gap. First the learned potential PET-MAD-S 1.6 quenched them from the melt at about 60 K/ps, with springs to keep hot anions from pairing. r²SCAN then aged each by keeping whichever of over 100 local disturbances lowered it, and r²SCAN+rVV10 relaxed it to zero stress. Plain r²SCAN then relaxed its atoms once more. Each site is a random hollow of a cell. The film only relaxes about the defect, and isn't melted or annealed with it, so an impurity that was there during growth may be bonded otherwise. The search can move the defect by a bond or more, and to another place at each charge. Our plane-wave PAW DFT code relaxed each charge at fixed volume and spin, first in r²SCAN (500 eV) from distorted starts and from the neighbouring charges' structures, and then in HSE06 (450 eV) from the best of those, at Γ. Spin–orbit coupling and zero-point motion are left out. Charged cells have Kumagai and Oba's correction, and vertical levels that of Gake et al., both in our own code, with the film's dielectric constants from perturbation theory in r²SCAN, at Γ in one to three of its cells.", "known_error": "In our tests, mostly on vacancies, H and main-group guests in oxides and nitrides, a site's thermodynamic level in HSE06 moved by 0.05 eV in VASP at the same structures (root mean square), by 0.2 in a cell four times as large, and by 0.2 with 60% more starts, which moved a mean of six sites by 0.1. Most hardly moved, and a few by 1 eV or more. Those starts moved HSE06's vertical levels by 0.4 eV, and formation energies in both HSE06 and r²SCAN by 0.2, apart from two sites in Si₃N₄. Where we compared them, HSE06's gaps of such cells lay from about 1.5 eV under measured ones (SiO₂ and AlN) to about 1 over (Nb₂O₅), so whether a level near an edge is in a real film's gap isn't settled.", "check_against_measurements": "In HSE06, eleven vertical levels in amorphous oxides were 0.9 eV from measured absorption, photoemission and detrapping energies (root mean square), which misses our bar of 0.6, though an absorption also has the attraction that these leave out. The error in a change was 1.2 eV, against 2.1 for predicting none. HSE06's thermodynamic levels in two silicate glasses failed against redox potentials in melts: under 80% of pairs were in order, and changes were worse than predicting none. A melt compensates each charge and these cells don't, and the errors follow the defect's charge, by about 1 eV for each unit.", "definitions": "A level is the Fermi level at which two relaxed charges are equal in energy, whatever barrier lies between them. A vertical level keeps the atoms of its first charge, and has no attraction between electron and hole. Each method's edges are its own highest filled and lowest empty levels of the same cell with nothing added. They can be tail states, and they and the film's own traps can lie on the miscoordinated atoms that a fast quench leaves. U is the level at which a charge gains an electron less that at which it loses one. It is given only at sites where every carrier is on or beside the defect, so its mean needn't be the difference of the mean levels. A carrier counts as spread if under about half of it lies in a sphere of 15 atoms' volume. So small a cell can't hold a shallow, hydrogen-like state. A state with no unpaired electron is spin-restricted. Each method has its own state of each charge, which is the lowest that it found, except that one with a spread carrier has to be 0.7 eV lower to count, and one with a carrier trapped elsewhere 0.5 eV. Charges that weren't tried can be lower, as the film itself can trap further carriers. A bond is any contact within 0.45 Å of the covalent radii's sum that no third atom bridges at over 80°. Formation energies have the Fermi level at the method's own valence edge, and exchange atoms with N₂ molecules. They leave out what the glass itself gained, where undoing the defect shows a gain. An atom's spin or share is that in its Voronoi cell.", "charges_tried": ["+1", "0", "−1", "−2", "−3"], "site": "6 of 6", "place_angstrom": [8.56, 7.87, 1.17], "the_host_cells_atoms_by_number_of_bonds_in_r2scan": {"O": {"3": 15, "4": 42, "5": 6}, "Sr": {"6": 11, "7": 8, "8": 1, "9": 1}, "Ti": {"4": 4, "5": 14, "6": 3}}, "structure_before_relaxing_made_from_the_r2scan_host": {"lattice_angstrom": [[11.464, -0.147, -0.447], [-0.154, 11.948, -0.421], [-0.447, -0.413, 11.428]], "positions_angstrom": {"O1": [4.31, 3.38, 9.36], "O2": [9.69, 2.87, 1.45], "O3": [8.08, 9.52, 4.26], "O4": [0.43, 6.87, 7.25], "O5": [6.58, 5.36, 3.87], "O6": [7.07, 0.87, 1.46], "O7": [7.52, 3.92, 6.36], "O8": [5.19, -0.93, 2.92], "O9": [7.19, 2.65, 3.82], "O10": [8.88, 6.12, 5.21], "O11": [7.05, 2.69, 9.05], "O12": [3.0, 1.27, 5.42], "O13": [4.78, 1.73, 2.46], "O14": [0.93, 8.01, 1.34], "O15": [8.18, -0.38, 10.66], "O16": [4.66, 0.26, 7.65], "O17": [10.14, 4.43, 7.77], "O18": [1.79, -0.39, 3.72], "O19": [7.83, 6.13, 10.12], "O20": [3.42, 10.36, 5.35], "O21": [0.75, 3.83, 2.87], "O22": [0.67, 9.39, 8.2], "O23": [5.13, 7.46, 9.71], "O24": [3.5, 4.39, 2.93], "O25": [7.54, 9.97, 1.96], "O26": [10.21, 2.98, 10.03], "O27": [7.76, 8.87, 10.9], "O28": [2.24, 0.09, 9.33], "O29": [3.18, 11.22, 0.6], "O30": [6.79, 10.86, 7.37], "O31": [3.06, 5.73, 0.04], "O32": [0.88, 8.82, 4.51], "O33": [1.3, 3.81, 8.76], "O34": [4.83, 3.07, 6.74], "O35": [3.97, 6.83, 6.81], "O36": [10.84, 1.75, 5.72], "O37": [5.46, 8.34, 3.36], "O38": [3.59, 8.27, 0.69], "O39": [1.95, 7.58, 9.74], "O40": [10.67, 0.25, 8.13], "O41": [9.93, 7.79, 8.66], "O42": [2.42, 6.94, 3.24], "O43": [9.62, 3.89, 3.94], "O44": [1.74, 13.85, 0.25], "O45": [2.19, 4.71, 5.31], "O46": [6.28, 3.77, 1.0], "O47": [10.16, 11.2, 3.99], "O48": [0.96, -0.41, 6.83], "O49": [0.28, 11.16, 10.4], "O50": [0.02, 6.1, 3.89], "O51": [5.96, 10.94, -0.27], "O52": [9.46, 11.41, 1.33], "O53": [9.42, 10.22, 6.47], "O54": [11.48, 5.94, 9.88], "O55": [5.78, 5.48, 8.02], "O56": [9.65, 5.66, 1.39], "O57": [6.95, 8.0, 7.32], "O58": [5.99, 10.86, 4.99], "O59": [8.29, 12.49, 5.51], "O60": [6.77, 7.04, 0.91], "O61": [4.46, 1.14, -0.2], "O62": [4.41, 9.28, 7.78], "O63": [10.13, 8.52, 2.48], "Sr64": [3.89, 3.49, 0.31], "Sr65": [10.22, 7.59, -0.14], "Sr66": [6.01, 0.56, 9.74], "Sr67": [2.36, 1.96, 3.14], "Sr68": [8.29, 5.99, 7.67], "Sr69": [3.59, 9.28, 10.15], "Sr70": [4.72, 6.38, 1.99], "Sr71": [8.01, 7.13, 2.96], "Sr72": [2.77, 2.01, 7.79], "Sr73": [3.09, 5.48, 8.91], "Sr74": [3.0, 9.61, 2.59], "Sr75": [2.31, 8.43, 6.42], "Sr76": [10.79, 1.31, -0.15], "Sr77": [4.66, 5.04, 5.36], "Sr78": [9.36, 1.48, 3.55], "Sr79": [5.55, 1.36, 5.23], "Sr80": [10.24, 8.23, 5.43], "Sr81": [8.5, 9.7, 8.68], "Sr82": [-0.11, 4.65, 6.13], "Sr83": [9.02, 2.29, 7.72], "Sr84": [8.36, 4.29, -0.25], "Ti85": [6.25, 9.88, 3.34], "Ti86": [-0.22, 4.34, 9.6], "Ti87": [1.97, 5.11, 3.6], "Ti88": [6.66, 7.31, 10.78], "Ti89": [2.22, 7.31, 0.08], "Ti90": [5.35, 7.49, 7.83], "Ti91": [0.61, 7.66, 3.21], "Ti92": [0.2, 7.6, 8.84], "Ti93": [10.5, 12.01, 5.73], "Ti94": [10.42, 4.31, 2.32], "Ti95": [2.57, 0.51, -0.16], "Ti96": [5.1, 0.06, 1.31], "Ti97": [4.94, 10.64, 6.63], "Ti98": [9.34, 10.14, 2.73], "Ti99": [2.25, -0.34, 5.41], "Ti100": [7.82, 10.8, 5.8], "Ti101": [5.7, 3.65, 8.21], "Ti102": [0.48, 11.2, 8.55], "Ti103": [7.86, 11.07, 0.25], "Ti104": [7.96, 4.55, 4.74], "Ti105": [6.44, 2.46, 2.19], "N106": [8.56, 7.87, 1.17]}}, "gap_in_hse06_ev": 4.64, "gap_in_r2scan_ev": 3.29, "levels": [{"charges": "+1/0", "above_valence_edge_in_hse06_ev": 2.42, "below_conduction_edge_in_hse06_ev": 2.22, "above_valence_edge_in_r2scan_ev": 1.84}, {"charges": "0/−1", "above_valence_edge_in_hse06_ev": 2.28, "below_conduction_edge_in_hse06_ev": 2.36, "above_valence_edge_in_r2scan_ev": 1.42}, {"charges": "−1/−2", "above_valence_edge_in_hse06_ev": 3.96, "below_conduction_edge_in_hse06_ev": 0.68, "above_valence_edge_in_r2scan_ev": 3.01}, {"charges": "−2/−3", "above_valence_edge_in_hse06_ev": 4.31, "below_conduction_edge_in_hse06_ev": 0.32, "above_valence_edge_in_r2scan_ev": 3.64, "notes_on_hse06": ["Here a carrier lies mainly on the film's atoms beyond the defect's first neighbours at charge −3, in a trap that the film has anyway or that the defect made."]}, {"charges": "+1/−1", "above_valence_edge_in_hse06_ev": 2.35, "below_conduction_edge_in_hse06_ev": 2.29, "above_valence_edge_in_r2scan_ev": 1.63}], "vertical_levels": [{"from_charge": "+1", "to_charge": "0", "above_valence_edge_in_hse06_ev": 4.56, "below_conduction_edge_in_hse06_ev": 0.08}, {"from_charge": "0", "to_charge": "+1", "above_valence_edge_in_hse06_ev": 0.15, "below_conduction_edge_in_hse06_ev": 4.49}, {"from_charge": "0", "to_charge": "−1", "above_valence_edge_in_hse06_ev": 4.36, "below_conduction_edge_in_hse06_ev": 0.28}, {"from_charge": "−1", "to_charge": "0", "above_valence_edge_in_hse06_ev": 0.72, "below_conduction_edge_in_hse06_ev": 3.92}, {"from_charge": "−2", "to_charge": "−1", "above_valence_edge_in_hse06_ev": 0.89, "below_conduction_edge_in_hse06_ev": 3.75}, {"from_charge": "−2", "to_charge": "−3", "above_valence_edge_in_hse06_ev": 4.57, "below_conduction_edge_in_hse06_ev": 0.07}], "u_by_charge_in_hse06_ev": {"0": -0.15, "−1": 1.69}, "states_in_hse06": [{"charge": "+1", "unpaired_electrons": 2, "carriers": "on or beside the defect", "lowest_of_the_charges_tried_at_fermi_levels": "below 2.35 eV", "formation_energy_in_hse06_ev": 1.05, "formation_energy_in_r2scan_ev": 1.49, "correction_included_in_hse06_ev": 0.17, "bonds_of_the_added_N": "O at 1.24, Ti at 2.28 Å", "new_bonds_between_anions": ["O37–N106 at 1.24 Å"], "atoms_with_most_spin": [{"atom": "N106", "spin": 1.3}, {"atom": "O37", "spin": 0.54, "from_the_added_atom_angstrom": 1.2, "bonds": "N at 1.24, Sr at 2.66, Sr at 2.77, Sr at 2.81 Å"}], "unpaired_electrons_tried_in_either_method": [0, 2], "starts": {"HSE06": 2, "r²SCAN": 26}, "largest_force_ev_per_angstrom": 0.04, "relaxed_positions_of_atoms_that_moved_over_0.15_angstrom": {"O3": [8.1, 9.41, 4.1], "O6": [7.0, 1.1, 1.23], "O8": [5.11, -1.06, 2.87], "O14": [0.76, 8.26, 1.17], "O15": [8.17, -0.23, 10.63], "O17": [10.12, 4.33, 7.63], "O18": [1.78, -0.33, 3.87], "O19": [7.17, 6.49, 11.59], "O21": [0.77, 3.79, 3.15], "O22": [0.78, 9.38, 8.33], "O23": [5.22, 7.76, 10.04], "O24": [3.52, 4.39, 3.08], "O25": [7.59, 10.97, 2.31], "O26": [10.07, 2.97, 9.96], "O27": [7.82, 9.11, 11.18], "O30": [6.82, 10.74, 7.26], "O32": [1.04, 8.66, 4.29], "O34": [4.84, 3.23, 6.88], "O35": [4.13, 6.61, 7.26], "O37": [4.32, 7.59, 4.16], "O39": [1.82, 7.5, 9.96], "O42": [2.13, 6.74, 2.51], "O45": [2.22, 5.41, 5.27], "O46": [6.17, 3.93, 1.15], "O52": [9.63, 11.49, 1.22], "O53": [9.39, 10.09, 6.39], "O54": [11.29, 5.81, 9.78], "O55": [6.15, 5.52, 8.57], "O56": [9.76, 5.58, 1.3], "O57": [7.01, 7.95, 7.59], "O60": [6.36, 8.48, 1.91], "Sr65": [10.08, 7.61, -0.21], "Sr68": [8.41, 6.03, 7.57], "Sr69": [3.37, 9.3, 10.04], "Sr70": [4.85, 6.23, 1.94], "Sr71": [8.2, 7.02, 2.84], "Sr73": [2.91, 5.44, 9.09], "Sr74": [2.8, 9.72, 2.57], "Sr75": [2.5, 8.06, 6.24], "Sr79": [5.59, 1.42, 5.41], "Sr80": [10.35, 8.23, 5.3], "Ti85": [6.32, 9.94, 3.18], "Ti88": [6.35, 8.02, 11.49], "Ti89": [2.26, 7.3, 0.37], "Ti90": [5.48, 7.42, 8.2], "Ti91": [0.43, 7.67, 2.98], "Ti101": [5.7, 3.75, 8.39], "Ti103": [7.96, 11.39, 0.3], "N106": [5.3, 8.31, 4.41]}}, {"charge": "0", "unpaired_electrons": 1, "carriers": "on or beside the defect", "formation_energy_in_hse06_ev": 3.47, "formation_energy_in_r2scan_ev": 3.33, "bonds_of_the_added_N": "O at 1.32, Ti at 1.93, Sr at 2.52, Sr at 2.68 Å", "new_bonds_between_anions": ["O37–N106 at 1.32 Å"], "atoms_with_most_spin": [{"atom": "N106", "spin": 0.63}, {"atom": "O37", "spin": 0.33, "from_the_added_atom_angstrom": 1.3, "bonds": "N at 1.32, Ti at 1.99, Sr at 2.82 Å"}], "other_minima": [{"uncorrected_energy_over_this_in_hse06_ev": 0.05, "unpaired_electrons": 1}], "unpaired_electrons_tried_in_either_method": [1, 3], "starts": {"HSE06": 2, "r²SCAN": 27}, "largest_force_ev_per_angstrom": 0.028, "relaxed_positions_of_atoms_that_moved_over_0.15_angstrom": {"O20": [3.38, 10.49, 5.47], "O37": [4.92, 8.65, 4.22], "O58": [5.99, 11.01, 5.02], "Sr70": [4.73, 6.19, 1.85], "N106": [5.6, 8.1, 3.24]}}, {"charge": "−1", "unpaired_electrons": 0, "carriers": "on or beside the defect", "lowest_of_the_charges_tried_at_fermi_levels": "above 2.35 eV and below 3.96 eV", "formation_energy_in_hse06_ev": 5.75, "formation_energy_in_r2scan_ev": 4.75, "correction_included_in_hse06_ev": 0.05, "bonds_of_the_added_N": "O at 1.44, Ti at 1.94, Ti at 2.02, Sr at 2.99 Å", "new_bonds_between_anions": ["O52–N106 at 1.44 Å"], "unpaired_electrons_tried_in_either_method": [0, 2], "starts": {"HSE06": 1, "r²SCAN": 29}, "largest_force_ev_per_angstrom": 0.02, "relaxed_positions_of_atoms_that_moved_over_0.15_angstrom": {"O25": [7.57, 10.17, 2.0], "O27": [7.56, 8.78, 10.79], "O52": [9.49, 11.8, 1.34], "O63": [10.09, 8.41, 2.65], "N106": [9.82, 10.51, 0.78]}}, {"charge": "−2", "unpaired_electrons": 1, "carriers": "on or beside the defect", "lowest_of_the_charges_tried_at_fermi_levels": "above 3.96 eV and below 4.31 eV", "formation_energy_in_hse06_ev": 9.71, "formation_energy_in_r2scan_ev": 7.75, "correction_included_in_hse06_ev": 0.26, "bonds_of_the_added_N": "Ti at 1.98, Ti at 2.02, Ti at 2.09, Sr at 2.56 Å", "atoms_with_most_spin": [{"atom": "N106", "spin": 0.69}, {"atom": "O25", "spin": 0.24, "from_the_added_atom_angstrom": 2.1, "bonds": "Ti at 2.01, Ti at 2.06, Ti at 2.30, Sr at 2.46 Å"}], "other_minima": [{"uncorrected_energy_over_this_in_hse06_ev": 0.1, "unpaired_electrons": 1}], "unpaired_electrons_tried_in_either_method": [1], "starts": {"HSE06": 2, "r²SCAN": 18}, "largest_force_ev_per_angstrom": 0.018, "relaxed_positions_of_atoms_that_moved_over_0.15_angstrom": {"O5": [6.55, 5.46, 3.99], "O6": [6.69, 1.51, 1.1], "O8": [5.26, -0.75, 2.87], "O9": [6.98, 2.77, 3.78], "O13": [4.55, 1.8, 2.46], "O19": [7.85, 5.95, 10.1], "O23": [5.07, 7.29, 9.66], "O25": [7.89, 11.44, 2.19], "O27": [7.6, 8.7, 10.65], "O33": [1.39, 3.72, 9.09], "O37": [5.46, 8.53, 3.22], "O46": [5.89, 4.17, 1.09], "O47": [10.2, 11.3, 3.84], "O51": [6.03, 11.04, -0.18], "O52": [9.88, 10.57, 0.88], "O61": [4.36, 1.17, -0.32], "O63": [10.19, 8.39, 2.71], "Sr64": [3.66, 3.52, 0.09], "Sr66": [6.11, 0.53, 9.86], "Sr69": [3.75, 9.24, 10.23], "Sr74": [3.15, 9.65, 2.61], "Sr78": [9.09, 1.51, 3.56], "Sr79": [5.41, 1.27, 5.07], "Sr84": [8.24, 4.21, -0.16], "Ti85": [6.4, 9.98, 3.16], "Ti88": [6.64, 7.1, 10.69], "Ti93": [10.43, 12.03, 5.58], "Ti96": [5.12, 0.24, 1.28], "Ti98": [9.43, 10.12, 2.56], "Ti103": [7.94, 10.76, 0.3], "Ti105": [6.07, 2.79, 2.19], "N106": [7.65, 9.38, 1.75]}}, {"charge": "−3", "unpaired_electrons": 2, "carriers": "some trapped elsewhere in the film", "lowest_of_the_charges_tried_at_fermi_levels": "above 4.31 eV", "formation_energy_in_hse06_ev": 14.02, "formation_energy_in_r2scan_ev": 11.39, "correction_included_in_hse06_ev": 0.63, "bonds_of_the_added_N": "Ti at 2.01, Ti at 2.10, Ti at 2.39, Sr at 2.57 Å", "atoms_with_most_spin": [{"atom": "Ti93", "spin": 0.85, "from_the_added_atom_angstrom": 6.2, "bonds": "O at 1.80, O at 2.03, O at 2.11, O at 2.15, O at 2.24, O at 2.28 Å"}, {"atom": "N106", "spin": 0.77}], "other_minima": [{"uncorrected_energy_over_this_in_hse06_ev": 0.11, "unpaired_electrons": 2}], "unpaired_electrons_tried_in_either_method": [0, 2], "starts": {"HSE06": 2, "r²SCAN": 13}, "largest_force_ev_per_angstrom": 0.039, "relaxed_positions_of_atoms_that_moved_over_0.15_angstrom": {"O3": [8.06, 9.49, 3.97], "O5": [6.54, 5.45, 4.04], "O6": [6.68, 1.48, 1.27], "O8": [5.26, -0.92, 2.75], "O9": [6.86, 2.78, 3.85], "O13": [4.49, 1.66, 2.57], "O16": [4.81, 0.23, 7.64], "O19": [7.9, 6.26, 10.25], "O24": [3.45, 4.34, 3.11], "O25": [7.84, 11.19, 2.03], "O26": [10.4, 3.03, 10.03], "O27": [7.64, 8.94, 10.37], "O28": [2.15, 0.27, 9.31], "O30": [6.91, 10.75, 7.2], "O33": [1.47, 3.84, 9.03], "O36": [10.77, 1.89, 5.8], "O37": [5.42, 8.39, 3.17], "O40": [10.54, 0.13, 8.22], "O43": [9.42, 3.87, 3.86], "O46": [5.69, 4.06, 1.12], "O47": [10.18, 11.38, 3.57], "O51": [6.02, 11.13, -0.3], "O52": [9.8, 10.37, 0.75], "O53": [9.44, 10.23, 6.13], "O57": [6.92, 7.86, 7.15], "O58": [5.96, 10.75, 4.87], "O59": [8.17, 12.47, 5.3], "O60": [6.69, 6.54, 0.82], "O63": [10.19, 8.38, 2.67], "Sr64": [3.55, 3.49, 0.03], "Sr65": [10.2, 7.94, -0.14], "Sr66": [6.02, 0.67, 9.89], "Sr67": [2.18, 1.9, 3.18], "Sr68": [8.36, 6.02, 7.81], "Sr73": [3.26, 5.53, 9.03], "Sr76": [10.8, 1.35, -0.3], "Sr78": [8.88, 1.45, 3.39], "Sr79": [5.44, 1.24, 5.17], "Sr81": [8.78, 10.0, 8.5], "Sr82": [-0.26, 4.64, 6.05], "Sr84": [7.95, 4.52, -0.08], "Ti85": [6.41, 9.79, 2.89], "Ti88": [6.64, 7.32, 10.98], "Ti93": [10.4, 12.06, 5.56], "Ti98": [9.43, 10.15, 2.55], "Ti100": [7.77, 10.76, 5.53], "Ti102": [0.48, 11.28, 8.42], "Ti103": [7.98, 10.79, 0.07], "Ti105": [5.92, 2.75, 2.28], "N106": [7.26, 8.87, 1.31]}}]}